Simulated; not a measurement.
{"formula": "SrP2O6", "space_group": "P2_1/c", "property": "relaxed structure and formation energy", "method": {"name": "r²SCAN", "program": "dft", "known_error": "On oxides and halides in our tests, it missed measured formation enthalpies by 0.07 eV per atom and volumes by 1% on average. Its competing phases and elements may have used any of our builds. Put on one zero, their energies agreed within 0.13 meV per atom in nine of ten, but about one magnetic run in fifty ended in another state."}, "notes": ["A learned potential took the relaxation's first steps, and DFT finished it. No distortion of lower symmetry was looked for, except any that an order of spins or orbitals brings, so the crystal may be unstable against one.", "The hull is built from a list of measured and predicted phases of these elements, in the same method. Most of those were relaxed by a learned potential and then loosely by DFT, which in a few left the potential's cell as it was.", "A label such as Sr1 counts that element's sites, in the structure's order.", "The formation energy is relative to fcc Sr (ferromagnetic in r²SCAN, unlike the real metal; the moments lower that metal by about 8 meV per Sr atom), black P (measured enthalpies usually start from red P or else from white P, which lies higher) and O₂ molecules.", "The gap in r²SCAN is typically 20 to 30% too narrow, by our tests."], "values": {"formation_energy_eV_per_atom": -2.736, "energy_above_hull_meV_per_atom": 0, "cohesive_energy_eV_per_atom": 5.58, "band_gap_eV": 6.35, "gap_is_direct": false, "least_direct_gap_eV": 6.37, "density_g_per_cm3": 3.26, "volume_Å3_per_atom": 13.89, "magnetic_order": "none", "dimensions_of_bonding": 3, "is_polar": false, "nearest_neighbours_Å": {"P–O": 1.49, "Sr–O": 2.5}, "neighbours": {"Sr1": "8 O (7 at 2.50 to 2.71 and 1 at 3.24 Å) [2 more O at 3.82 to 3.88 Å]", "Sr2": "8 O at 2.50 to 2.81 Å", "P1, P2, P3 and P4": "4 O at 1.49 to 1.60 Å", "O1": "1 P at 1.49 Å and 2 Sr at 2.50 and 3.24 Å", "O2, O6, O8 and O12": "2 P at 1.59 to 1.60 Å (136 to 141° apart)", "O3, O4, O5, O7, O9, O10 and O11": "1 P at 1.49 to 1.50 Å and 2 Sr at 2.50 to 2.81 Å"}, "shortest_distances_of_other_pairs_Å": {"Sr–P": 3.21, "Sr–Sr": 3.82}, "lowest_mixture_of_other_formulas": [{"formula": "Sr2P6O17", "space_group": "P2_1", "share_of_atoms": 0.556, "formation_energy_eV_per_atom": -2.573, "structure_is_from": "the Materials Project"}, {"formula": "Sr3P4O13", "space_group": "P-1", "share_of_atoms": 0.444, "formation_energy_eV_per_atom": -2.894, "structure_is_from": "the Materials Project"}], "energy_above_that_mixture_meV_per_atom": -20}, "measured": ["Measured at an unlisted temperature: a = 7.186 Å, b = 7.932 Å, c = 17.377 Å and β = 90.62° (Zeitschrift für Kristallographie 212, 135, 1997; COD 8104077). The relaxed volume is 1.0% larger. In the measured cell, the relaxed fractional coordinates put every atom within 0.02 Å of its measured place.", "Measured on Sr(PO3)2 (amorphous): density 3.2 g/cm³.", "Measured on Sr(PO3)2 (phase not stated): formation enthalpy -587.5 kcal/mol (derived from vapour pressure data, Knudsen effusion).", "Measured on Sr(PO3)2 (amorphous): optical gap 6.8 eV (metaphosphate glass, thin sample, edge at 180 nm, VUV transmission edge).", "Measured on Sr(PO3)2 (amorphous): optical gap 6.8 eV (VUV transmission edge).", "Measured: volume 13.76 Å³/atom (diffraction)."], "structure": {"cell": {"a": 7.207, "b": 7.958, "c": 17.441, "beta": 90.61}, "sites": [["Sr", "4e", 0.017, 0.159, 0.3259], ["Sr", "4e", 0.482, 0.6155, 0.1035], ["P", "4e", 0.1381, 0.1965, 0.54], ["P", "4e", 0.2287, 0.0154, 0.1427], ["P", "4e", 0.2584, 0.711, 0.9101], ["P", "4e", 0.3715, 0.5139, 0.3065], ["O", "4e", 0.0685, 0.0573, 0.1921], ["O", "4e", 0.077, 0.7437, 0.9587], ["O", "4e", 0.1759, 0.0546, 0.5939], ["O", "4e", 0.1894, 0.1782, 0.4579], ["O", "4e", 0.229, 0.5928, 0.8444], ["O", "4e", 0.2367, 0.1348, 0.0693], ["O", "4e", 0.2406, 0.6611, 0.6141], ["O", "4e", 0.2938, 0.6017, 0.3819], ["O", "4e", 0.3025, 0.5933, 0.2346], ["O", "4e", 0.3407, 0.1698, 0.818], ["O", "4e", 0.4119, 0.6613, 0.9638], ["O", "4e", 0.4129, 0.0638, 0.189]], "relaxed_in": "r²SCAN", "before_relaxation": {"source": "a measured one from the Crystallography Open Database", "space_group": "P2_1/c", "cell": {"a": 7.186, "b": 7.932, "c": 17.377, "beta": 90.62}, "sites": [["Sr", "4e", 0.0173, 0.1599, 0.3258], ["Sr", "4e", 0.4815, 0.6157, 0.1033], ["P", "4e", 0.1377, 0.1974, 0.54], ["P", "4e", 0.2293, 0.0153, 0.1428], ["P", "4e", 0.2581, 0.7122, 0.9099], ["P", "4e", 0.3717, 0.5134, 0.3065], ["O", "4e", 0.07, 0.0555, 0.1924], ["O", "4e", 0.0766, 0.745, 0.9587], ["O", "4e", 0.176, 0.0545, 0.5934], ["O", "4e", 0.1891, 0.1801, 0.4579], ["O", "4e", 0.2283, 0.5937, 0.8446], ["O", "4e", 0.2362, 0.1345, 0.0698], ["O", "4e", 0.2407, 0.661, 0.6138], ["O", "4e", 0.2927, 0.6008, 0.3815], ["O", "4e", 0.3024, 0.5916, 0.2346], ["O", "4e", 0.3409, 0.1704, 0.8178], ["O", "4e", 0.4112, 0.6624, 0.9636], ["O", "4e", 0.4134, 0.0631, 0.1887]]}}, "notes_on_the_results": {"notes": ["Through its 8 O, Sr1 shares faces with 2 Sr, an edge with 1 P, and corners with 2 Sr and 6 P. Through its 8 O, Sr2 shares faces with 2 Sr, edges with 1 Sr and 1 P, and corners with 6 P. Through their 4 O, P1 and P4 each share corners with 4 Sr and 2 P (P–O–P 136 to 141°). Through their 4 O, P2 and P3 each share an edge with 1 Sr, and corners with 2 Sr and 2 P (P–O–P 136 to 141°).", "Another structure of this formula, one from the Materials Project in space group P2_1/c too but with its atoms arranged differently, lies 7 meV per atom above the crystal.", "The relaxed crystal is itself among the listed phases, one from the Materials Project, and the Materials Project or the COD lists a sample in its space group.", "No moments survive from a start with parallel spins.", "The band gap is indirect, from a point near k = (0, 0.3, 0) to Γ. At their nearest, the two edges' k-points lie 0.24 Å⁻¹ apart. The least direct gap lies at Γ. Here k is in the reciprocal axes of the conventional cell."]}, "run_times": {"relaxation_and_ground_state": ["The learned potential PET-MAD, first guess at the structure, which DFT may not use (72 atoms): 18 s on 4 vCPUs (AMD EPYC).", "r²SCAN single point (72 atoms, 12 k-points, spin-polarised): 29 s on 16 vCPUs (Intel Xeon).", "r²SCAN single point (72 atoms, 40 k-points): 4 s on one H100 GPU.", "r²SCAN relaxation (72 atoms, 12 k-points, 6 steps): 4 s on one H100 GPU.", "r²SCAN single point with band energies, 2 runs (72 atoms, 12 k-points): 32 s (bands at 15 k-points) and 65 s (bands at 40 k-points) on 16 vCPUs (AMD EPYC).", "Together these used 35 vCPU-minutes and 8 s of an H100."]}}